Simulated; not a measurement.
{"reaction": "AuCl(CNMe) → AuCl + CNMe", "what": "Loss of CNMe from chloro(methyl isocyanide)gold as a neutral molecule, in the gas", "ligands": {"CNMe": "methyl isocyanide"}, "about": "Each species is calculated as one uncharged molecule in vacuum, in its lowest form found, whatever its form in a real solid, liquid or vapour. Molecules are chosen to fill series, and some have never been made.", "series": ["Loss of CNMe from MCl(CNMe) as a neutral molecule, in the gas", "Loss of L from AuClL as a neutral molecule, in the gas"], "method": {"program": "The DFT code, in Gaussian basis sets, with all electrons and scalar relativity (X2C).", "structures": "Shapes, conformers and spins were searched with the learned potential OrbMol-v2. The lowest few of each spin were then relaxed in PBE0-D3(BJ), which also gave the harmonic vibrations. That used x2c-TZVPPall on C and H, and the energies' basis on other atoms.", "energies": "Single points on those structures, each with a search for lower electronic states, in x2c-TZVPPall (quadruple zeta from K on) with added diffuse functions, and with no counterpoise correction. Open shells are unrestricted, and so is a singlet where that lowers it. Each species has the spin that is lowest in ωB97M-V, which is the main method. ωB97M(2) is a double hybrid. Its second-order term can fail badly for a partly filled d shell, above all in the first row.", "CCSD(T)": "On restricted Hartree–Fock orbitals, in x2c-TZVPPall, plus MP2's change on going to x2c-QZVPPall with added diffuse functions. Hf to Hg instead have cc-pwCVTZ-PP and cc-pwCVQZ-PP, with core potentials. The valence is correlated, with any shells just under it, and the rest is frozen. It isn't extrapolated to a complete basis.", "thermal_terms": "An ideal gas at 1 bar, of rigid rotors with PBE0-D3(BJ)'s unscaled harmonic vibrations. The entropy of modes under about 100 cm⁻¹ is damped by Grimme's formula. Only one conformer counts, so entropies and free energies of floppy molecules are rough. All the methods share these terms, and the spin–orbit shift.", "charges_and_bond_orders": "Intrinsic charges and spin populations come from the DFT code's own form of intrinsic atomic orbitals, and bond orders are Wiberg–Mayer indices in similar orbitals.", "spin_orbit_coupling": "Its shift is that of self-consistent two-component PBE0, in a triple-zeta basis with spin–orbit core potentials on heavy atoms. A light degenerate radical has its first-order lowering instead, and a free F, Cl or Br atom has its hydride's shift plus that lowering (an atom's from the DFT code's built-in PBE atom)."}, "check_against_measurements": "On 25 measured binding enthalpies of neutral ligands (mostly CO on transition metals, and amines and ethers on group 13), ωB97M-V is off by a mean of 13 kJ/mol (12%), and misses the marks that were set beforehand. Its changes between like molecules are 52% off, and 23 of the 27 clear ones have the right sign. The other methods' mean errors are PBE0-D3(BJ) 14% (a miss), r²SCAN-D4 17% (a miss), ωB97M(2) 27% (a miss), CCSD(T) 9.9% on 18. CCSD(T)'s leaves out 2 cases with a free Cu atom or opposed spins, withheld by a rule made after this check showed that such values can be far off.", "check_of_the_search": "Of 139 random reactions that were searched again, with 2.5 times the effort and other random starts, 0 of 263 species and 2 of 32 saddles came out over 4 kJ/mol lower. The largest fall in a barrier was 41 kJ/mol (13%). The reaction enthalpies moved by a mean of 0.1 kJ/mol (0.04%). That leaves out 1 whose repeat hadn't ended.", "products_less_reactants": {"enthalpy_at_298_K_kJ_per_mol": {"ωB97M-V": 246.8, "PBE0-D3(BJ)": 274.0, "r²SCAN-D4": 293.2, "ωB97M(2)": 266.7, "CCSD(T)": 262.4}, "agreement": "The 5 values agree on its sign. They span 46 kJ/mol, or 19% of ωB97M-V's.", "its_parts_kJ_per_mol": {"ωB97M-V electronic energy": 248.8, "spin–orbit shift": 4.3, "PBE0-D3(BJ) zero-point energy": -7.6, "heating to 298 K": 1.2}, "PBE0-D3(BJ)_entropy_at_298_K_J_per_mol_K": 154, "ωB97M-V_Gibbs_energy_at_1_bar_kJ_per_mol": {"298 K": 201, "500 K": 168, "700 K": 136}, "D3(BJ)_dispersion's_part_of_PBE0's_value_kJ_per_mol": 5.2}, "the_broken_bond_in_PBE0-D3(BJ)": {"ligand": "CNMe", "distances_Å": {"Au–C": 1.902}, "bond_order": 0.73, "relaxed_force_constant_N_per_m": 319, "ligand's_intrinsic_charge_e": 0.11, "ligand's_Bader_charge_e": 0.17, "electronic_energy_to_part_the_unrelaxed_fragments_kJ_per_mol": 277, "their_relaxation_afterwards_kJ_per_mol": {"the rest": 0, "the ligand": 0}}, "ceilings_on_the_rate": {"method": "A rough ceiling, as no path was searched: the equilibrium constant, times the rate at which the two products would rejoin if every collision of hard spheres 5 Å across did so, and at most kT/h. A barrier to rejoining, a change of spin or the need to line up makes the real rate lower, perhaps by powers of ten. It's the forward rate alone, in the high-pressure limit, so a small molecule at a reactor's pressure can be far slower, and a surface far faster. The rates aren't checked against measurements, and an error of 10 kJ/mol changes one 8-fold at 300 °C. The methods share their entropies, whose error can be tenfold too, and isn't in the spread.", "200 °C": {"log10_of_the_rate_per_s": {"ωB97M-V": -9.2, "PBE0-D3(BJ)": -12.2, "r²SCAN-D4": -14.3, "ωB97M(2)": -11.4, "CCSD(T)": -10.9}, "spread_across_methods_in_powers_of_ten": 5.1, "in_ωB97M-V": {"set_by": "the products' parting", "ΔH_kJ_per_mol": 245, "log10_of_the_prefactor_of_exp(−ΔH/RT)_per_s": 17.9}}, "300 °C": {"log10_of_the_rate_per_s": {"ωB97M-V": -4.5, "PBE0-D3(BJ)": -6.9, "r²SCAN-D4": -8.7, "ωB97M(2)": -6.3, "CCSD(T)": -5.9}, "spread_across_methods_in_powers_of_ten": 4.2, "in_ωB97M-V": {"set_by": "the products' parting", "ΔH_kJ_per_mol": 244, "log10_of_the_prefactor_of_exp(−ΔH/RT)_per_s": 17.8}}, "400 °C": {"log10_of_the_rate_per_s": {"ωB97M-V": -1.1, "PBE0-D3(BJ)": -3.2, "r²SCAN-D4": -4.7, "ωB97M(2)": -2.7, "CCSD(T)": -2.3}, "spread_across_methods_in_powers_of_ten": 3.6, "in_ωB97M-V": {"set_by": "the products' parting", "ΔH_kJ_per_mol": 243, "log10_of_the_prefactor_of_exp(−ΔH/RT)_per_s": 17.7}}}, "species": [{"species": "AuCl(CNMe)", "name": "chloro(methyl isocyanide)gold", "formula": "C2H3AuClN", "spin": "singlet", "starts_relaxed": {"by the learned potential": 48, "by DFT, until clearly higher": 3}, "in_PBE0-D3(BJ)": {"bonds_to_the_centre": [{"ligand": "Cl", "count": 1, "distances_Å": {"Au–Cl": 2.235}, "bond_order": 0.52, "relaxed_force_constant_N_per_m": 254, "ligand's_intrinsic_charge_e": -0.59}, {"ligand": "CNMe", "count": 1, "distances_Å": {"Au–C": 1.902}, "bond_order": 0.73, "relaxed_force_constant_N_per_m": 319, "ligand's_intrinsic_charge_e": 0.11}], "angles_degrees": {"C–Au–Cl": [180]}, "centre's_charge_e": {"intrinsic": 0.49, "Bader": 0.35}, "dipole_moment_D": 9.58, "highest_filled_level_eV": -7.33, "orbital_gap_eV": 6.19, "zero_point_energy_kJ_per_mol": 128.8, "entropy_at_298_K_J_per_mol_K": 343, "strongest_harmonic_infrared_bands_[cm⁻¹,km/mol]": [[357, 46], [1448, 25], [1480, 27], [2341, 747], [3068, 11]], "atoms_Å": "Au 0.000 0.000 0.000; Cl -0.808 -0.539 2.013; C 0.687 0.459 -1.713; N 1.106 0.738 -2.755; C 1.614 1.078 -4.023; H 1.515 0.227 -4.697; H 1.058 1.924 -4.425; H 2.667 1.347 -3.934"}}, {"species": "AuCl", "name": "gold monochloride", "formula": "AuCl", "spin": "singlet", "spins_tried": ["singlet", "triplet"], "starts_relaxed": {"by the learned potential": 14, "by DFT, until clearly higher": 2}, "in_PBE0-D3(BJ)": {"bonds_to_the_centre": [{"ligand": "Cl", "count": 1, "distances_Å": {"Au–Cl": 2.212}, "bond_order": 0.87, "relaxed_force_constant_N_per_m": 243, "ligand's_intrinsic_charge_e": -0.42}], "centre's_charge_e": {"intrinsic": 0.42, "Bader": 0.36}, "dipole_moment_D": 3.75, "highest_filled_level_eV": -8.01, "orbital_gap_eV": 4.24, "zero_point_energy_kJ_per_mol": 2.2, "entropy_at_298_K_J_per_mol_K": 252, "strongest_harmonic_infrared_bands_[cm⁻¹,km/mol]": [[371, 10]], "atoms_Å": "Au 0.000 0.000 0.000; Cl 0.393 0.899 1.983"}}, {"species": "CNMe", "name": "methyl isocyanide", "formula": "C2H3N", "smiles": "[C-]#[N+]C", "spin": "singlet"}], "run_times": ["search over shapes, conformers and spins, with the learned potential OrbMol-v2, 3 runs (2 to 8 atoms): 10 to 52 s each on 4 vCPUs (AMD EPYC).", "PBE0-D3(BJ) relaxations and vibrations, in the DFT code, 3 runs (2 to 8 atoms): 20 to 516 s each on 4 vCPUs (AMD EPYC).", "single points in four functionals, with PBE0's charges and bond orders, in the DFT code, 3 runs (2 to 8 atoms): 32 to 120 s each on 4 vCPUs (AMD EPYC).", "PBE0 single points without and with spin–orbit coupling, in the DFT code, 3 runs (2 to 8 atoms): 3 to 13 s each on 4 vCPUs (AMD EPYC).", "CCSD(T) in a triple-zeta basis, and MP2 in a quadruple-zeta one, in the DFT code (8 atoms): 47 s on 16 vCPUs (AMD EPYC).", "CCSD(T) in a triple-zeta basis, and MP2 in a quadruple-zeta one, in the DFT code (2 atoms): 7 s on 8 vCPUs (AMD EPYC).", "CCSD(T) in a triple-zeta basis, and MP2 in a quadruple-zeta one, in the DFT code (6 atoms): 10 s on 4 vCPUs (AMD EPYC).", "PBE0-D3(BJ) single points of the two unrelaxed fragments, in the DFT code (2 atoms): 17 s on 4 vCPUs (AMD EPYC)."]}